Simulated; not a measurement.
{"formula": "CsHgScBr6", "space_group": "P312", "property": "refractive index and optical absorption", "method": {"name": "r²SCAN+rVV10 by independent particles, moved to HSE06's gap, without excitons, local fields, phonons or spin–orbit coupling", "program": "dft", "known_error": "In our tests on 54 crystals with direct gaps over 1.2 eV, it missed the refractive index measured below the gap by 3% on average, while Abbe numbers were about a quarter too high, and absorption near the edge was often only half the measured."}, "notes": ["If p, d or f levels of Hg form a band edge, spin–orbit coupling mixes them, which can brighten a weak or forbidden transition, though not one that parity forbids, and can shrink the spread between polarisations.", "The onsets share the error of HSE06's gap. In our tests on 150 semiconductors to which it gave 1 to 4 eV, HSE06 missed the measured gap by 0.3 eV on average, and was up to about 1 eV too narrow in ionic ones.", "The remaining notes are on the crystal's structure and ground state.", "The gap of a halide in r²SCAN+rVV10 is typically 25 to 35% too narrow, by our tests."], "caution": "Some of these results are doubtful; see the notes after them.", "structure": {"cell": {"a": 7.048, "c": 8.013}, "sites": [["Cs", "1a", 0, 0, 0], ["Hg", "1d", "1/3", "2/3", 0.5], ["Sc", "1f", "2/3", "1/3", 0.5], ["Br", "6l", 0.377, 0.0168, 0.304]], "relaxed_in": "r²SCAN+rVV10", "starting_structure": "a calculated one from the Alexandria database"}, "values": {"refractive_index_at_long_wavelengths": 1.86, "electronic_permittivity": 3.46, "refractive_index_at_589_nm": 1.93, "refractive_index_at_589_nm_by_polarisation": {"across c": 1.96, "along c": 1.89}, "birefringence_at_long_wavelengths": 0.048, "birefringence_at_589_nm": 0.071, "abbe_number": 15, "onset_of_direct_absorption_at_1_per_μm_eV": 3.34, "onset_above_band_gap_eV": 0.07, "onset_of_direct_absorption_at_10_per_μm_eV": 3.93, "direct_absorption_at_589_nm_per_μm": 0, "efficiency_of_an_ideal_solar_cell_0.5_μm_thick_by_direct_absorption_percent": 2.0}, "ground_state": {"method": "r²SCAN+rVV10", "program": "dft", "energy_above_hull_meV_per_atom": 71, "magnetic_order": "none"}, "notes_on_the_results": {"notes": ["Every transition is moved up by 0.76 eV, which makes the least direct gap 3.28 eV, as in HSE06. That is also its band gap, to within 0.02 eV.", "The transition across r²SCAN+rVV10's least direct gap, at Γ, is weak: its Kane energy 2|p|²/m is 0.30 eV, as a mean over polarisations (0.44 across c and 0.00 along c). That is summed over the 2 transitions within about 0.03 eV of the lowest. The first transition at that point whose mean Kane energy is 1 eV or more lies 0.50 eV higher.", "Some polarisation reaches 1 per μm at 3.32 eV, and at 3.65 eV all of them do, a spread of 0.34 eV. By axis, it is first reached at 3.32 eV across c and 3.65 eV along c.", "Up to 10 eV, the mean ε₂, smoothed by 0.1 eV, has 7 peaks, of which the lowest in energy and the most prominent are 3.4 at 4.2 eV, 3.7 at 5.9 eV, 3.4 at 7.1 eV and 3.3 at 8.1 eV.", "Spin–orbit coupling, which is left out, narrows the least direct gap by 0.09 eV, and may move the onsets by as much."]}, "run_times": {"this_property": ["HSE06 single point with band energies (9 atoms, 48 k-points, bands at 6 k-points): 50 s on 16 vCPUs (Intel Xeon).", "r²SCAN+rVV10 single point with independent-particle optics (9 atoms, 4×4×4 k-mesh, 105 bands, k·p interpolation between the k-points): 47 s on 4 vCPUs (Intel Xeon).", "r²SCAN+rVV10 single point with independent-particle optics (9 atoms, 4×4×4 k-mesh, 1 k-point for the optics, 29 empty bands): 30 s on 4 vCPUs (Intel Xeon).", "Together these used 18 vCPU-minutes."]}}